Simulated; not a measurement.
{"formula": "Fe5NiRh2", "space_group": "I4/mmm", "property": "magnetic moments under pressure", "method": {"name": "r²SCAN, from cells of slightly less and more volume with the shape and atoms relaxed, at 0 K", "program": "dft", "known_error": "In our tests of r²SCAN on three strongly magnetic metals, the net moment's fall with pressure was within 12% of the measured one in two of them, but three times too small in YFe₂, and in 29 crystals whose d ln m/d ln V was 1 or more, another meta-GGA found no magnetic order in half, and typically differed by a factor of two in the rest."}, "notes": ["The remaining notes are on the crystal's structure and ground state.", "r²SCAN puts the magnetic metals Cr, Fe and Co too low in energy beside many of their compounds, so one that has been made can seem unstable, most of all where that element is among its competing phases.", "r²SCAN can give a metal moments that are too large, or that the real one lacks, and can choose the wrong order."], "caution": "The crystal's structure or ground state is in some doubt; see the notes after the results.", "structure": {"cell": {"a": 4.145, "c": 11.661}, "sites": [["Fe", "2a", 0, 0, 0], ["Fe", "8g", 0, 0.5, 0.1191], ["Ni", "2b", 0, 0, 0.5], ["Rh", "4e", 0, 0, 0.2514]], "relaxed_in": "r²SCAN", "starting_structure": "a calculated one from the Alexandria database"}, "values": {"log_moment_slope_with_log_volume": 0.39, "hydrostatic_bulk_modulus_GPa": 198}, "ground_state": {"method": "r²SCAN", "program": "dft", "energy_above_hull_meV_per_atom": 39, "magnetic_order": "ferromagnetic"}, "notes_on_the_results": {"notes": ["With 2% less and more volume (steps of 0.02 in ln V), and the shape and atoms relaxed, in the same magnetic order, the pressure changes by +4.17 and −3.76 GPa, which is a bulk modulus of 198 GPa. Each 1% of volume changes a by 0.32% and c by 0.36%.", "The integral of the spin density's size, which is 2.45 μB per atom, changes by −0.76% when squeezed and by +0.79% when stretched, so d ln m/d ln V is 0.39. The net moment changes by −0.100 and +0.108 μB per formula unit.", "The remaining notes are on the crystal's structure and ground state.", "The ground state leaves out spin–orbit coupling, which is strong on Rh, and can change or remove the moments, and with them the order and any gap."]}, "run_times": {"this_property": ["r²SCAN relaxation in a fixed cell, 5 runs (8 atoms, 864 k-points, spin-polarised): from 14 s (1 step) to 31 s (3 steps) on 16 vCPUs (Intel Xeon), summing to 1.9 min."]}}